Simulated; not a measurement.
{"formula": "YCu9Ag2", "space_group": "R-3m", "property": "plasma frequency and Fermi velocity", "method": {"name": "r²SCAN", "program": "The DFT code and BoltzTraP2 26.3.1", "known_error": "In our tests on 28 metals, its plasma frequencies missed the measured ones by 13% in the median and were mostly too high, most of all in the magnets Fe and FeSn, at 1.7 and 2.6 times the measured."}, "notes": ["BoltzTraP2 interpolated the bands from 968 irreducible k-points. The sums over the Fermi surface are at 300 K, without spin–orbit coupling. The plasma frequency is Drude's, unscreened. All electrons are taken to have one mean free path λ, which isn't calculated. Correlations that make electrons heavier are left out."], "values": {"plasma_frequency_eV": 4.77, "rms_fermi_velocity_1e5_m_per_s": 5.44, "resistivity_times_mean_free_path_1e-16_ohm_m2": 13.3, "lowest_plasma_frequency_eV": 4.22, "highest_plasma_frequency_eV": 5.71, "resistivity_times_mean_free_path_along_best_axis_1e-16_ohm_m2": 9.95, "resistivity_times_mean_free_path_along_worst_axis_1e-16_ohm_m2": 15.9}, "structure": {"cell": {"a": 4.945, "c": 23.703}, "sites": [["Y", "3a", 0, 0, 0], ["Cu", "3b", 0, 0, 0.5], ["Cu", "6c", 0, 0, 0.3336], ["Cu", "18h", 0.1652, 0.8348, 0.2486], ["Ag", "6c", 0, 0, 0.145]], "relaxed_in": "r²SCAN", "starting_structure": "a calculated one from the Alexandria database"}, "ground_state": {"method": "r²SCAN", "program": "dft", "energy_above_hull_meV_per_atom": 30, "magnetic_order": "none"}, "notes_on_the_results": {"notes": ["The plasma frequency is 4.22 eV in the ab plane and 5.71 along c, with a root mean square of 4.77. On their own k-mesh, these sums have 0.41 states per eV and atom at the Fermi level.", "The resistivity times λ is 15.9 × 10⁻¹⁶ Ω m² in the ab plane and 9.95 along c, with a harmonic mean of 13.3."]}, "run_times": {"this_property": ["r²SCAN single point with band energies (12 atoms, 256 k-points, bands at 58 k-points): 19 s on 4 vCPUs (AMD EPYC).", "r²SCAN single point with band energies, 7 runs (12 atoms, 256 k-points): from 13 s (bands at 132 k-points) to 27 s (bands at 320 k-points) on 16 vCPUs (AMD EPYC), summing to 2.4 min.", "BoltzTraP2, band interpolation and Boltzmann transport, 4 runs (12 atoms, 6 bands): from 8 s (396 irreducible k-points) to 14 s (968 irreducible k-points) on 4 vCPUs (AMD EPYC), summing to 40 s.", "Together these used 42 vCPU-minutes."]}}